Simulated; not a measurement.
{"formula": "C8H24AsGaSi2", "space_group": "P-1", "property": "band gap", "method": {"name": "HSE06, without phonons or spin–orbit coupling, but for the values that name the coupling", "program": "dft", "known_error": "In our tests on crystals of molecules or rare-gas atoms, HSE06's gap was 2 to 4.6 eV narrower than our G₀W₀'s and 3.8 narrower than one measured band gap, though 0.3 above one edge of absorption."}, "structure": {"cell": {"a": 8.982, "b": 9.226, "c": 9.559, "alpha": 78.93, "beta": 81.56, "gamma": 66.11}, "sites": [["Ga", "2i", 0.0443, 0.1503, 0.0681], ["Si", "2i", 0.1934, 0.1223, 0.6566], ["Si", "2i", 0.2603, 0.6827, 0.2467], ["C", "2i", 0.1254, 0.1579, 0.4726], ["C", "2i", 0.1291, 0.6638, 0.8546], ["C", "2i", 0.249, 0.2918, 0.6758], ["C", "2i", 0.2741, 0.125, 0.0671], ["C", "2i", 0.2342, 0.4873, 0.2858], ["C", "2i", 0.3175, 0.7245, 0.4111], ["C", "2i", 0.3729, 0.9274, 0.6869], ["C", "2i", 0.4249, 0.6776, 0.1014], ["As", "2i", 0.0165, 0.8874, 0.1687], ["H", "2i", 0.0265, 0.2757, 0.4534], ["H", "2i", 0.0825, 0.0686, 0.454], ["H", "2i", 0.1432, 0.4056, 0.6678], ["H", "2i", 0.0989, 0.6558, 0.7506], ["H", "2i", 0.138, 0.5528, 0.9255], ["H", "2i", 0.1509, 0.4834, 0.3806], ["H", "2i", 0.2254, 0.1581, 0.392], ["H", "2i", 0.1858, 0.466, 0.1967], ["H", "2i", 0.224, 0.7354, 0.4999], ["H", "2i", 0.2982, 0.2739, 0.7784], ["H", "2i", 0.2811, 0.2428, 0.0504], ["H", "2i", 0.2485, 0.6712, 0.8411], ["H", "2i", 0.3228, 0.0618, 0.1698], ["H", "2i", 0.3414, 0.303, 0.5909], ["H", "2i", 0.34, 0.8348, 0.3891], ["H", "2i", 0.3537, 0.0585, -0.0164], ["H", "2i", 0.346, 0.8284, 0.6667], ["H", "2i", 0.3516, 0.3878, 0.3059], ["H", "2i", 0.4095, 0.9007, 0.7961], ["H", "2i", 0.4017, 0.6488, 0.0034], ["H", "2i", 0.4379, 0.7926, 0.0765], ["H", "2i", 0.4304, 0.6265, 0.4459], ["H", "2i", 0.4778, 0.9319, 0.6143], ["H", "2i", 0.4582, 0.4134, 0.8639]], "relaxed_in": "r²SCAN+rVV10", "starting_structure": "a calculated one from the Materials Project"}, "values": {"band_gap_eV": 5.06, "gap_type": "direct", "valence_top_at": "Γ", "conduction_bottom_at": "Γ", "least_direct_gap_eV": 5.06, "band_gap_with_spin_orbit_eV": 5.05}, "ground_state": {"method": "r²SCAN+rVV10", "program": "dft", "energy_above_hull_meV_per_atom": 69, "band_gap_eV": 4.31, "magnetic_order": "none"}, "notes_on_the_results": {"notes": ["The gap with spin–orbit coupling is HSE06's, less the 0.01 eV that the coupling takes from the gap in r²SCAN on this structure."]}, "run_times": {"this_property": ["HSE06 single point with band energies (72 atoms, 8 k-points, bands at 4 k-points): 32 s on 32 vCPUs (Intel Xeon).", "r²SCAN single point, 2 runs (72 atoms): 11 s (18 k-points) and 17 s (60 k-points) on 16 vCPUs.", "r²SCAN single point with band energies, 2 runs (72 atoms, 18 k-points): 12 s (bands at 7 k-points) and 28 s (bands at 94 k-points) on 16 vCPUs.", "r²SCAN+SOC single point with band energies (72 atoms, 18 k-points, with a search for the band edges over many further k-points): 23 s on 16 vCPUs (AMD EPYC).", "Together these used 41 vCPU-minutes.", "Of these, the runs added for a study of the band edges with spin–orbit coupling (methods run: r²SCAN, r²SCAN+SOC) used 24 vCPU-minutes.", "A calculation may also rest on runs that weren't added for it."]}}